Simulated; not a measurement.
{"formula": "PdGa4", "space_group": "P-42_1c", "property": "electric field gradients and quadrupole couplings", "method": {"name": "r²SCAN", "program": "our DFT code", "known_error": "In our tests on 74 crystals, 83 quadrupole couplings of various elements lay typically 10% from the measured ones, and within 25% four times in five, though small ones can be far off."}, "notes": ["The gradients are for atoms at rest. Vzz is the tensor's principal value of largest size. A coupling is the size of eQVzz/h, for the isotope's tabulated quadrupole moment Q (Stone, IAEA, INDC(NDS)-0833, 2021).", "The gradient at Pd is what is left of large parts that cancel. In our repeats of gradients over 0.3 × 10²¹ V/m² that passed our other checks, our DFT code's and VASP's sizes differed by over a quarter at 3 of 36 sites of Pd and 12 of 55 of Pt."], "caution": "Some of these results are doubtful; see the notes after them.", "structure": {"cell": {"a": 5.086, "c": 6.566}, "sites": [["Pd", "2a", 0, 0, 0], ["Ga", "8e", 0.0969, 0.2575, 0.3436]], "relaxed_in": "r²SCAN", "starting_structure": "a calculated one from the Alexandria database"}, "values": {"sites": {"Pd": {"Vzz_1e21_V_per_m2": -1.77, "asymmetry": 0.0, "isotope": "105Pd", "quadrupole_coupling_size_MHz": 28.2, "highest_NQR_line_MHz": 8.46}, "Ga": {"Vzz_1e21_V_per_m2": -5.42, "asymmetry": 0.7, "Vzz_axis": "at 18° to its shortest bond (to Pd)", "isotope": "69Ga", "quadrupole_coupling_size_MHz": 22.4, "highest_NQR_line_MHz": 12.1}}}, "ground_state": {"method": "r²SCAN", "program": "our DFT code", "energy_above_hull_meV_per_atom": 113, "magnetic_order": "none"}, "notes_on_the_results": {"notes": ["By Löwdin's projections, Ga's p orbital along the axis of Vzz holds 0.72 electrons, and the two across it 0.60 each on average. These counts move charge from anions to cations, so they compare only between sites with like neighbours, and to about 0.03 electron. In our tests an imbalance of under 0.2 electron followed the gradient poorly.", "At Pd, a coarser mesh of k-points may change the gradient by up to a quarter, or by 0.04 × 10²¹ V/m² where it is small."]}, "run_times": {"this_property": ["Our DFT code, r²SCAN single point with electric field gradients (10 atoms, 2,304 k-points): 25 s on 16 vCPUs (AMD EPYC).", "Our DFT code, r²SCAN single point with electric field gradients (10 atoms, 1,134 k-points): 39 s on 4 vCPUs (AMD EPYC).", "Our DFT code, r²SCAN single point (10 atoms, 490 k-points): 32 s on 4 vCPUs (AMD EPYC).", "Together these used 11 vCPU-minutes."]}}